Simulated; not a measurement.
{"formula": "Sn2AsP", "space_group": "Amm2", "property": "plasma frequency and Fermi velocity", "method": {"name": "r²SCAN", "program": "The DFT code and BoltzTraP2 26.3.1", "known_error": "In our tests on 28 metals, its plasma frequencies missed the measured ones by 13% in the median and were mostly too high, most of all in the magnets Fe and FeSn, at 1.7 and 2.6 times the measured."}, "notes": ["BoltzTraP2 interpolated the bands from 931 irreducible k-points. The sums over the Fermi surface are at 300 K, without spin–orbit coupling. The plasma frequency is Drude's, unscreened. All electrons are taken to have one mean free path λ, which isn't calculated. Correlations that make electrons heavier are left out."], "values": {"plasma_frequency_eV": 7.23, "rms_fermi_velocity_1e5_m_per_s": 13.7, "resistivity_times_mean_free_path_1e-16_ohm_m2": 13.2, "lowest_plasma_frequency_eV": 2.71, "highest_plasma_frequency_eV": 8.79, "resistivity_times_mean_free_path_along_best_axis_1e-16_ohm_m2": 9.16, "resistivity_times_mean_free_path_along_worst_axis_1e-16_ohm_m2": 78.4}, "structure": {"cell": {"a": 5.516, "b": 5.525, "c": 6.216}, "sites": [["Sn", "2a", 0, 0, 0], ["Sn", "2b", 0.5, 0, 0.4815], ["As", "2a", 0, 0, 0.5658], ["P", "2b", 0.5, 0, 0.0613]], "relaxed_in": "r²SCAN", "starting_structure": "a calculated one from the Alexandria database"}, "ground_state": {"method": "r²SCAN", "program": "dft", "energy_above_hull_meV_per_atom": 38, "magnetic_order": "none"}, "notes_on_the_results": {"notes": ["The plasma frequency is 8.79 eV along b, 8.51 along a and 2.71 along c, with a root mean square of 7.23. On their own k-mesh, these sums have 0.25 states per eV and atom at the Fermi level.", "The resistivity times λ is 9.16 × 10⁻¹⁶ Ω m² along b, 9.54 along a and 78.4 along c, with a harmonic mean of 13.2."]}, "run_times": {"this_property": ["r²SCAN single point with band energies, 4 runs (4 atoms, 500 k-points): from 15 s (bands at 150 k-points) to 26 s (bands at 320 k-points) on 4 vCPUs (AMD EPYC), summing to 83 s.", "r²SCAN single point with band energies (4 atoms, 500 k-points, bands at 931 k-points): 10 s on 16 vCPUs (AMD EPYC).", "BoltzTraP2, band interpolation and Boltzmann transport, 3 runs (4 atoms, 2 bands): from 7 s (150 irreducible k-points) to 9 s (931 irreducible k-points) on 4 vCPUs (AMD EPYC), summing to 23 s.", "Together these used 9.7 vCPU-minutes."]}}